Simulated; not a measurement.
{"formula": "Ba2PdSb2", "space_group": "C2/m", "property": "relaxed structure and formation energy", "method": {"name": "r²SCAN+rVV10", "program": "dft"}, "notes": ["A learned potential took the relaxation's first steps, and DFT finished it. No distortion of lower symmetry was looked for, except any that an order of spins or orbitals brings, so the crystal may be unstable against one.", "The values with spin–orbit coupling rest on a further run, with no atom moved. All the others leave it out.", "The hull is built from a list of measured and predicted phases of these elements, in the same method. Most of those were relaxed by a learned potential and then loosely by DFT, which in a few left the potential's cell as it was.", "In our tests the cohesive energies of 22 transition metals missed by 0.4 eV per atom on average, and a compound carries its elements' errors in proportion.", "The states at the Fermi level are averaged over about 0.1 eV.", "A label such as Ba1 counts that element's sites, in the structure's order.", "The formation energy is relative to bcc Ba, fcc Pd (ferromagnetic in r²SCAN+rVV10, unlike the real metal; the moments lower that metal by about 10 meV per Pd atom) and rhombohedral Sb.", "Our list of phases has no other structure of this formula, so none was compared."], "values": {"formation_energy_eV_per_atom": -1.078, "energy_above_hull_meV_per_atom": 41, "cohesive_energy_eV_per_atom": 3.98, "band_gap_eV": 0.0, "states_at_fermi_level_per_eV_per_atom": 0.49, "unenhanced_sommerfeld_coefficient_mJ_per_K2_per_mol_of_atoms": 1.16, "density_g_per_cm3": 6.2, "volume_Å3_per_atom": 33.48, "magnetic_order": "none", "formation_energy_with_spin_orbit_eV_per_atom": -1.079, "band_gap_with_spin_orbit_eV": 0.0, "states_at_fermi_level_with_spin_orbit_per_eV_per_atom": 0.52, "dimensions_of_bonding": 3, "is_polar": false, "nearest_neighbours_Å": {"Pd–Sb": 2.63, "Ba–Pd": 3.51, "Ba–Sb": 3.54}, "neighbours": {"Ba1": "2 Pd at 3.51 Å, 6 Sb at 3.54 to 3.66 Å and 1 Ba at 3.76 Å", "Ba2": "7 Sb at 3.54 to 3.66 Å and 4 Pd (2 at 3.58, 1 at 3.67 and 1 at 3.78 Å)", "Pd": "3 Sb (2 at 2.63 and 1 at 2.64 Å) and 6 Ba at 3.51 to 3.78 Å", "Sb1": "2 Pd at 2.63 Å, 1 Sb at 2.90 Å and 6 Ba at 3.55 to 3.66 Å", "Sb2": "1 Pd at 2.64 Å and 7 Ba (3 at 3.54, 2 at 3.65 and 2 at 3.66 Å)"}, "lowest_mixture_of_other_formulas": [{"formula": "Ba3Pd4Sb4", "space_group": "C2/m", "share_of_atoms": 0.55, "formation_energy_eV_per_atom": -0.958, "structure_is_from": "Alexandria"}, {"formula": "Ba5Sb4", "space_group": "Cmce", "share_of_atoms": 0.45, "formation_energy_eV_per_atom": -1.316, "structure_is_from": "the Materials Project"}], "energy_above_that_mixture_meV_per_atom": 41}, "structure": {"cell": {"a": 12.696, "b": 4.523, "c": 12.416, "beta": 110.1}, "sites": [["Ba", "4i", 0.0806, 0, 0.3983], ["Ba", "4i", 0.3062, 0, 0.8627], ["Pd", "4i", 0.4247, 0, 0.187], ["Sb", "4i", 0.0439, 0, 0.9066], ["Sb", "4i", 0.3427, 0, 0.3557]], "relaxed_in": "r²SCAN+rVV10", "before_relaxation": {"source": "a calculated one from the Alexandria database", "space_group": "C2/m", "cell": {"a": 12.865, "b": 4.574, "c": 12.567, "beta": 110.2}, "sites": [["Ba", "4i", 0.0821, 0, 0.3979], ["Ba", "4i", 0.3055, 0, 0.8632], ["Pd", "4i", 0.4251, 0, 0.187], ["Sb", "4i", 0.0424, 0, 0.9054], ["Sb", "4i", 0.3445, 0, 0.3557]]}}, "notes_on_the_results": {"notes": ["The relaxed crystal is itself among the listed phases, one from Alexandria.", "No lower state came from starting with parallel or opposed spins."], "on_the_method": {"known_error": "On compounds with a large volume per atom in our tests, it missed measured formation enthalpies by 0.06 eV per atom and volumes by 1.7% on average. Its competing phases and elements may have used any of our builds. Put on one zero, their energies agreed within 0.13 meV per atom in nine of ten, but about one magnetic run in fifty ended in another state."}}, "run_times": {"relaxation_and_ground_state": ["The learned potential PET-MAD, first guess at the structure, which DFT may not use (10 atoms): 10 s on 4 vCPUs (AMD EPYC).", "r²SCAN+rVV10 single point (10 atoms, 30 k-points, spin-polarised): 25 s on 4 vCPUs (Intel Xeon).", "r²SCAN+rVV10 single point, 12 runs: from 6 s (10 atoms, 144 k-points, light settings) to 27 s (20 atoms, 72 k-points, spin-polarised, light settings) on 16 vCPUs (AMD EPYC), summing to 2.7 min.", "r²SCAN+rVV10 relaxation (10 atoms, 135 k-points, 6 steps): 19 s on 16 vCPUs (AMD EPYC).", "r²SCAN+rVV10 single point with band energies (10 atoms, 162 k-points, bands at 218 k-points): 21 s on 16 vCPUs (AMD EPYC).", "r²SCAN+rVV10 single point with density of states (10 atoms, 100 k-points, 800-point k-mesh for the density of states): 20 s on 16 vCPUs (AMD EPYC).", "r²SCAN+rVV10+SOC single point with density of states (10 atoms, 100 k-points, 800-point k-mesh for the density of states): 65 s on 16 vCPUs (AMD EPYC).", "Together these used 79 vCPU-minutes."]}}